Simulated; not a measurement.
{"formula": "Cu2CdSiSe2S2", "space_group": "Fmm2", "property": "Bader charges", "method": {"name": "r²SCAN, with Bader's analysis of the density", "program": "our DFT code", "known_error": "In our tests on over 100 crystals, our DFT code's and VASP's mean charges of an element differed by 0.01 e in the median, and by about 0.3 e at most, in perchlorates, where our DFT code's match a calculation with all the electrons."}, "notes": ["A Bader charge is not an oxidation state: in a salt it's usually smaller, and in an alloy it also counts how the atoms share the space.", "Our own script averages the atoms' charges, and gives any maximum of the density on a bond between two like atoms of a non-metal or metalloid to those atoms.", "The remaining notes are on the crystal's structure and ground state.", "r²SCAN puts Cu's and Ag's filled d levels too high, so such a compound's gap is typically 0.6 to 1.1 eV too narrow, and can close."], "values": {"mean_charges_e": {"Cu": 0.48, "Cd": 0.89, "Si": 2.38, "Se": -0.96, "S": -1.15}, "mean_basin_volumes_Å3": {"Cu": 14.5, "Cd": 20.1, "Si": 7.6, "Se": 28.9, "S": 25.4}}, "structure": {"cell": {"a": 7.89, "b": 7.926, "c": 10.578}, "sites": [["Cu", "8b", 0.25, 0.25, 0], ["Cd", "4a", 0, 0, 0.2286], ["Si", "4a", 0, 0, 0.7305], ["Se", "8c", 0, 0.2241, 0.8669], ["S", "8d", 0.2169, 0, 0.6061]], "relaxed_in": "r²SCAN", "starting_structure": "a calculated one from the Open Quantum Materials Database"}, "ground_state": {"method": "r²SCAN", "program": "our DFT code", "energy_above_hull_meV_per_atom": 15, "magnetic_order": "none"}, "run_times": {"this_property": ["Our DFT code, r²SCAN single point with Bader charges (8 atoms, 245 k-points): 23 s on 4 vCPUs (AMD EPYC)."]}}